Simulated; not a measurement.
{"formula": "CdZn4Te4Se", "space_group": "Imm2", "property": "electronic permittivity and Born charges", "method": {"name": "HSE06 perturbation theory, with the ions held, on the structure from r²SCAN+rVV10", "program": "dft", "known_error": "In our tests of HSE06 on 19 crystals without moments, the electronic permittivity was typically 2% from the measured one, and at worst 35% too low."}, "notes": ["Those differ slightly, which adds to the error of any difference between the runs, and can by itself fail a check.", "The indices and the reflectance, at normal incidence, hold well below the gap and above the vibrations, and the polarisability is by Clausius and Mossotti's relation. A single permittivity is a mean over directions, and the single index and the reflectance follow from the mean electronic permittivity. The principal indices are listed lowest first, and the birefringence is their spread.", "Tensors have x along a and y in the plane of a and b, and a Born tensor is that of the atom at its site's listed position, with a row for each direction of the field. An element's sites are numbered in the structure's order.", "The structure's stability wasn't tested in HSE06.", "The values leave out spin–orbit coupling.", "The remaining notes are on the crystal's structure and ground state.", "The gap in r²SCAN+rVV10 is typically 20 to 30% too narrow, by our tests.", "With spin–orbit coupling a gap in r²SCAN+rVV10 is usually too narrow, so it needn't be nearer the real one than the gap without."], "caution": "Some of these results are doubtful; see the notes after them.", "structure": {"cell": {"a": 4.304, "b": 21.417, "c": 6.097}, "sites": [["Cd", "2a", 0, 0, 0], ["Zn", "4d", 0, 0.2029, 0.0334], ["Zn", "4d", 0, 0.4032, 0.0313], ["Te", "4d", 0, 0.1029, 0.2845], ["Te", "4d", 0, 0.3027, 0.2844], ["Se", "2b", 0, 0.5, 0.2459]], "relaxed_in": "r²SCAN+rVV10", "starting_structure": "a calculated one, made by putting other elements into a structure from the Materials Project or the Crystallography Open Database and relaxing it with the learned potential PET-OMat"}, "values": {"electronic_permittivity": 7.09, "refractive_index": 2.66, "principal_refractive_indices": [2.654, 2.664, 2.669], "birefringence": 0.015, "reflectance_below_the_gap": 0.206, "electronic_polarisability_Å3_per_formula_unit": 44.9, "electronic_permittivity_tensor": [[7.09, 0, 0], [0, 7.04, 0], [0, 0, 7.12]], "born_charges_e": [{"site": "Cd", "mean": 2.23, "tensor": [[2.14, 0, 0], [0, 2.25, 0], [0, 0, 2.3]]}, {"site": "Zn1", "mean": 1.99, "tensor": [[2.01, 0, 0], [0, 1.92, -0.05], [0, 0.04, 2.03]]}, {"site": "Zn2", "mean": 2.06, "tensor": [[2.07, 0, 0], [0, 2.12, 0.02], [0, 0.03, 1.99]]}, {"site": "Te1", "mean": -1.98, "tensor": [[-2.01, 0, 0], [0, -1.93, -0.01], [0, 0.08, -2.01]]}, {"site": "Te2", "mean": -1.98, "tensor": [[-2.02, 0, 0], [0, -1.93, 0.03], [0, 0.09, -2.0]]}, {"site": "Se", "mean": -2.4, "tensor": [[-2.25, 0, 0], [0, -2.62, 0], [0, 0, -2.32]]}]}, "ground_state": {"method": "r²SCAN+rVV10", "program": "dft", "energy_above_hull_meV_per_atom": 13, "magnetic_order": "none"}, "notes_on_the_results": {"notes": ["The field's k-mesh was a little too coarse. So HSE06's response is corrected by two thirds of the change that r²SCAN shows from that mesh to a converged one, since HSE06's electronic permittivity changed by about that share in our tests. Uncorrected, the mean electronic permittivity is 6.96."]}, "run_times": {"this_property": ["HSE06 single point (10 atoms, 15 k-points): 26 s on 16 vCPUs (Intel Xeon).", "HSE06 DFPT permittivity and Born charges with their ground state (10 atoms, 15 k-points): 11 min on 16 vCPUs (AMD EPYC).", "HSE06 DFPT permittivity and Born charges with their ground state (10 atoms, 64 k-points): 25 min on 32 vCPUs (AMD EPYC).", "r²SCAN DFPT permittivity and Born charges with their ground state (10 atoms, 15 k-points): 67 s on 4 vCPUs (AMD EPYC).", "r²SCAN DFPT permittivity and Born charges with their ground state (10 atoms, 64 k-points): 1.9 min on 16 vCPUs (AMD EPYC).", "r²SCAN DFPT permittivity and Born charges with their ground state (10 atoms, 64 k-points, 432-point k-mesh for the density and further k-points of its own for the field's response): 1.7 min on 16 vCPUs (AMD EPYC).", "Together these used 17 vCPU-hours."]}}